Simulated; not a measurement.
{"conductor": "MoSi2 (C11b)", "fault": "Si-rich antiphase boundary on (0 0 1), with the vector 1/3[0 0 1]", "series": ["Planar faults in MoSi2 (C11b)", "The Si-rich antiphase boundary on (0 0 1), with the vector 1/3[0 0 1], in C11b conductors"], "method_of_the_energies": "Plane-wave PAW DFT in our DFT code, at 0 K, without vibrations or spin–orbit coupling. The periodic cell has 34 atoms, and two faults about 22 Å apart, which an inversion makes alike. r²SCAN relaxed its atoms (to 0.015 eV/Å, on a coarser mesh, and without the program's test for saddles) and its third vector. The energies are single points on a mesh of 1,156 k-points in the whole zone, in 2 layers along the normal, with a Gaussian smearing of 0.15 eV extrapolated to none, and with the search for lower electronic states on. Those in PBEsol and RPBE are on r²SCAN's structures, scaled evenly to each method's own bulk volume. The plane waves fade out smoothly around 450 eV in r²SCAN, 450 eV in PBEsol and 450 eV in RPBE. The fault's energy is the excess over the perfect crystal, on the same k-points in the plane, so that much of their error cancels. This fault is off the crystal's composition, so its energy depends on the chemical potential of Si. It's given at that of elemental Si, the highest possible, at which the compound needn't be stable. It rises by 3.12 J/m² for each eV by which that potential is lower.", "method_of_the_resistance": "Landauer transmission at zero bias between two semi-infinite perfect crystals, from plane-wave PAW DFT in our DFT code, in r²SCAN, PBEsol and LAK (the meta-GGA of Lebeda, Aschebrock and Kümmel), all on one structure. The junction's potential comes from a slab of 56 atoms, with about 25 Å or more of each crystal, k-points that span 38 Å or more, a Gaussian smearing of 0.1 eV and no search for lower electronic states. The program then solved that slab again with Fermi–Dirac occupations at 300 K, on k-points that it chose for an error of 2% in the resistance (2116 inequivalent ones in r²SCAN, where the table of runs counts the first run's). Each crystal's potential comes from a bulk run of its own. The plane waves fade out smoothly around 450 eV in r²SCAN, 300 eV in PBEsol and 570 eV in LAK. The conductance per area, G, is averaged over the electrons' energies at 300 K, with the atoms at rest, and is summed over 1,564 inequivalent k-points in r²SCAN, which the program refined. With G₁ and G₂ the perfect crystals' ballistic conductances, the specific resistance is 1/G − (1/G₁ + 1/G₂)/2, a formula that takes the arriving electrons' directions to be randomised. 1 fΩ m² is 10⁻¹⁵ Ω m². The junction is one fault of the periodic cell, cut midway to the next on each side, and not relaxed again.", "structure_found_by": "The crystal above a plane was moved by the vector, which has a part along the normal, so that atomic layers are missing or doubled there. The plane's place was chosen to leave it Si-rich. r²SCAN relaxed that from a shaken start, in its smallest repeat. So it's the sharp fault, with no search for a wider or rebuilt one.", "tests": "For four faults in Cu, Ru and NiAl, a cell about 1.5 times as long, on finer meshes, changed the energy by under 1% and the resistance by under 3%. On 15 ordered grain boundaries in 11 conductors, 25 Å of each crystal in the slab changed the resistance by at most 0.5%. As a second code, SIESTA with TBtrans repeated 21 of our smaller general boundaries and faults in PBEsol, on the same structures and by the same formula. Of those, 9 had guests, and all were drawn at random. Our DFT code's whole resistance differed from SIESTA's by a median 0.9%, and by at most 19%.", "lab_check": "We found no usable measurement of the resistance of a boundary or fault in such a compound. On elemental metals' clean boundaries this method missed its lab check, as in earlier studies, since real polycrystals resisted up to several times as much. These energies haven't been compared with measurements.", "geometry": {"r²SCAN_lattice_constants_A": [3.202, 3.202, 7.818], "further_slide_as_it_relaxed_A": 0.0, "Si_atoms_beyond_the_formula's_per_nm2": 19.5}, "doubts": ["Some of these results are doubtful; see the notes after them."], "energy_at_the_chemical_potential_of_elemental_Si_J_m2": {"r²SCAN": 3.57, "PBEsol": 2.663, "RPBE": 3.05}, "resistance": {"r²SCAN": {"specific_resistance_fOhm_m2": 3.38, "conductance_per_fOhm_m2": 0.08515, "perfect_crystal's_ballistic_conductance_per_fOhm_m2": 0.12, "percent_of_channels_reflected": 28.8, "program's_estimate_of_the_k_sum's_error_in_the_conductance_percent": 0.9}, "PBEsol": {"specific_resistance_fOhm_m2": 2.59, "conductance_per_fOhm_m2": 0.1024, "perfect_crystal's_ballistic_conductance_per_fOhm_m2": 0.139, "percent_of_channels_reflected": 26.5, "program's_estimate_of_the_k_sum's_error_in_the_conductance_percent": 1.0}, "LAK": {"specific_resistance_fOhm_m2": 4.57, "conductance_per_fOhm_m2": 0.07005, "perfect_crystal's_ballistic_conductance_per_fOhm_m2": 0.103, "percent_of_channels_reflected": 32.0, "program's_estimate_of_the_k_sum's_error_in_the_conductance_percent": 0.8}}, "its_range_across_methods_as_percent_of_their_mean": 56.5, "resistivity_that_one_such_fault_across_a_line_every_10_nm_would_add_uOhm_cm": {"r²SCAN": 33.8, "PBEsol": 25.9, "LAK": 45.7}, "copper_by_the_same_methods": {"of": "the mean of six asymmetric high-angle grain boundaries", "specific_resistance_fOhm_m2": {"r²SCAN": 0.185, "PBEsol": 0.184, "LAK": 0.19}, "this_one's_over_that": {"r²SCAN": 18, "PBEsol": 14, "LAK": 24}}, "the_fault": {"about": "In r²SCAN, against the perfect crystal with as many atoms, so that the excess volume and the changes in pairs include the change of composition. An atom is disturbed if its dozen or so nearest neighbours lie, as a root mean square, over 0.26 Å from their places on either side, where one of the wrong element counts as missing.", "repeat's_area_A2": 10.2, "excess_volume_A3_per_A2": -0.23, "disturbed_atoms_per_nm2": 39.0, "thickness_of_their_layer_A": 3.9, "change_in_pairs_within_2.92_A_per_nm2": {"Si–Si": 65.0, "Si–Mo": -65.0, "Mo–Mo": 0.0}, "shortest_distances_A": {"Si–Si": {"here": 2.42, "in_the_bulk": 2.58}, "Si–Mo": {"here": 2.55, "in_the_bulk": 2.6}, "Mo–Mo": {"here": 3.2, "in_the_bulk": 3.2}}, "roomiest_hole's_distance_to_its_atoms_A": {"here": 1.76, "in_the_bulk": 1.73}}, "structure": {"repeat_in_the_plane_A": [[3.2018, 0.0, 0.0], [0.0, 3.2018, 0.0]], "lower_crystal": {"fills_the_heights_below_A": -0.644, "vectors_A": [[0.0, 3.2018, 0.0], [-3.2018, 0.0, 0.0], [1.6009, -1.6009, 3.9091]], "atoms_A": [["Mo", 0.0, 0.0, 0.0], ["Si", 0.0, 0.0, 2.621], ["Si", 0.0, 0.0, 5.197]]}, "atoms_between_A": [["Mo", 0.0, 0.0, 0.0], ["Si", 1.601, 1.601, 1.286], ["Si", 0.0, 0.0, 2.614], ["Mo", 1.601, 1.601, 3.915], ["Si", 0.0, 0.0, 5.189], ["Si", 1.601, 1.601, 6.497], ["Mo", 0.0, 0.0, 7.84], ["Si", 1.601, 1.601, 9.025], ["Si", 0.0, -0.001, 10.477], ["Si", 1.6, 1.6, 11.449], ["Si", -0.001, -0.002, 12.901], ["Mo", 1.6, 1.599, 14.086], ["Si", -0.001, -0.002, 15.429], ["Si", 1.6, 1.599, 16.737], ["Mo", -0.001, -0.002, 18.01], ["Si", 1.6, 1.599, 19.312], ["Si", -0.001, -0.002, 20.64], ["Mo", 1.6, 1.599, 21.926]], "upper_crystal": {"fills_the_heights_above_A": 22.57, "vectors_A": [[0.0, 3.2018, 0.0], [-3.2018, 0.0, 0.0], [1.6009, -1.6009, 3.9091]], "atoms_A": [["Mo", 1.6, 1.599, 21.926], ["Si", 1.6, 1.599, 24.547], ["Si", 1.6, 1.599, 27.123]]}}, "notes_on_the_results": {"doubts": ["In r²SCAN, PBEsol and LAK: a crystal has few channels. "]}, "run_times": ["r²SCAN relaxation of the bulk, in our DFT code (3 atoms): 53 s on 16 vCPUs (AMD EPYC).", "r²SCAN relaxation of the faulted cell, in our DFT code (34 atoms): 14 s on one H200.", "r²SCAN single points of the grains' perfect crystals, in our DFT code, 2 runs (3 atoms): 9 to 19 s each on one H200.", "r²SCAN single point of the bicrystal, in our DFT code (34 atoms): 24 s on one H200.", "PBEsol relaxation of the bulk, in our DFT code (3 atoms): 36 s on 16 vCPUs (AMD EPYC).", "PBEsol single point of the bicrystal, in our DFT code (34 atoms): 17 s on one H200.", "PBEsol single points of the grains' perfect crystals, in our DFT code (3 atoms): 19 s on one H200.", "RPBE relaxation of the bulk, in our DFT code (3 atoms): 35 s on 16 vCPUs (AMD EPYC).", "RPBE single point of the bicrystal, in our DFT code (34 atoms): 24 s on one H100.", "RPBE single points of the grains' perfect crystals, in our DFT code (3 atoms): 18 s on one H200.", "r²SCAN relaxation of the bulk, in our DFT code (2 atoms): 6 s on one H200.", "r²SCAN single point of elemental Si, in our DFT code (2 atoms): 7 s on one H100.", "PBEsol relaxation of the bulk, in our DFT code (2 atoms): 7 s on one H200.", "PBEsol single point of elemental Si, in our DFT code (2 atoms): 8 s on one H200.", "RPBE relaxation of the bulk, in our DFT code (2 atoms): 6 s on one H200.", "RPBE single point of elemental Si, in our DFT code (2 atoms): 7 s on one H200.", "r²SCAN transmission in our DFT code (56 atoms): 126 s on one H200.", "PBEsol transmission in our DFT code (56 atoms): 147 s on one H200.", "LAK transmission in our DFT code (56 atoms): 198 s on one H200."]}